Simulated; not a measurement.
{"formula": "Zr2Ni4GaAl", "space_group": "P-3m1", "property": "orbital make-up of the electronic states", "method": {"name": "r²SCAN, with Löwdin's projections of the states", "program": "our DFT code", "known_error": "In our tests on 61 crystals, our DFT code and VASP agreed within 0.05 eV on a centre and 1 point on a share nine times in ten, but another choice of orbitals often changes a share by 10 to 60% of itself, and typically moves a centre by 0.1 eV, or by 0.3 for an early metal's d and 0.7 for a metal's p."}, "notes": ["Our DFT code projects the states on free atoms' orbitals, made orthogonal by Löwdin's method, and our own script averages over energy, so counts and shares are approximate.", "A shell's centre is the mean energy of the middle 80% of its filled states, over all its element's atoms, and its marks are the means around their 10% and 90% points. Its count includes its share of the bonds, so a formally empty shell has one too.", "Energies are from the Fermi level, and states are counted down to −12 eV, or −17 for Zr 4d, Ga 4s, Ga 4p and Al 3p. A shell may have gaps between its marks, so its centre is a mean and needn't be a level. Weight in a distant band can pull a mark far out, and the centre too.", "Densities of states are of both spins, and are converged to about 5%, except beside narrow peaks and in dips. Those at the Fermi level are averaged over about 0.1 eV, so beside a steep edge they take in its tail.", "The rest of the states lies in shells that aren't named, such as most elements' outer s, or in no orbital, as between the atoms. Most metals' empty p shells aren't projected on, so their neighbours' counts and shares take in part of that weight."], "structure": {"cell": {"a": 4.067, "c": 8.053}, "sites": [["Zr", "2d", "1/3", "2/3", 0.2495], ["Ni", "2d", "1/3", "2/3", 0.583], ["Ni", "2d", "1/3", "2/3", 0.9156], ["Ga", "1a", 0, 0, 0], ["Al", "1b", 0, 0, 0.5]], "relaxed_in": "r²SCAN", "starting_structure": "a calculated one from the Open Quantum Materials Database"}, "values": {"filled_shells": {"Zr 4d": {"electrons_per_atom": 3.1, "centre_eV": -2.38, "lower_mark_eV": -5.2, "upper_mark_eV": -0.4}, "Ni 3d": {"electrons_per_atom": 8.8, "centre_eV": -2.07, "lower_mark_eV": -3.4, "upper_mark_eV": -1.0}, "Ga 4s": {"electrons_per_atom": 1.2, "centre_eV": -7.21, "lower_mark_eV": -8.8, "upper_mark_eV": -2.9}, "Ga 4p": {"electrons_per_atom": 2.6, "centre_eV": -3.08, "lower_mark_eV": -5.5, "upper_mark_eV": -0.4}, "Al 3p": {"electrons_per_atom": 2.5, "centre_eV": -2.94, "lower_mark_eV": -5.5, "upper_mark_eV": -0.3}}, "states_at_the_fermi_level_per_eV_per_atom": 0.68, "mean_states_per_eV_per_atom_in_ranges_from_the_fermi_level": {"−1.5 to 0 eV": 1.13, "−0.3 to 0 eV": 0.8, "0 to 0.3 eV": 0.44, "0 to 1.5 eV": 0.45}, "shares_at_the_fermi_level_percent": {"Zr 4d": 32, "Ni 3d": 30, "Al 3p": 13, "Ga 4p": 12, "the rest": 13}, "states_at_the_fermi_level_per_eV_per_atom_of_its_element": {"Zr 4d": 0.86, "Ni 3d": 0.4, "Ga 4s": 0.023, "Ga 4p": 0.65, "Al 3p": 0.72}}, "ground_state": {"method": "r²SCAN", "program": "our DFT code", "energy_above_hull_meV_per_atom": 0, "magnetic_order": "none"}, "notes_on_the_results": {"notes": ["Within 1.5 eV of the Fermi level the density of states, per eV and atom and averaged over about 0.1 eV, is highest (2.62) at the lower end of that range. Within 1.5 eV of the Fermi level it is lowest (0.20) at the upper end of that range."]}, "run_times": {"this_property": ["Our DFT code, r²SCAN single point with density of states (8 atoms, 500 k-points, 2,888-point k-mesh for the density of states): 17 s on 16 vCPUs (AMD EPYC)."]}}